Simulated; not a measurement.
{"formula": "La5Ir3Al2", "space_group": "I2_13", "property": "magnetic moments under pressure", "method": {"name": "r²SCAN, from cells of slightly less and more volume with the shape and atoms relaxed, at 0 K", "program": "dft", "known_error": "In our tests of r²SCAN on three strongly magnetic metals, the net moment's fall with pressure was within 12% of the measured one in two of them, but three times too small in YFe₂, and in 29 crystals whose d ln m/d ln V was 1 or more, another meta-GGA found no magnetic order in half, and typically differed by a factor of two in the rest."}, "notes": ["The values leave out spin–orbit coupling."], "caution": "The crystal's structure or ground state is in some doubt; see the notes after the results.", "structure": {"cell": {"a": 10.025}, "sites": [["La", "8a", 0.1069, 0.1069, 0.1069], ["La", "12b", 0.438, 0, 0.25], ["Ir", "12b", 0.8656, 0, 0.25], ["Al", "8a", 0.2992, 0.2992, 0.2992]], "relaxed_in": "r²SCAN", "starting_structure": "a guess, made by putting other elements into another crystal's structure, and relaxing or resizing it with learned potentials"}, "values": {"log_moment_slope_with_log_volume": 1.92, "hydrostatic_bulk_modulus_GPa": 74.1}, "ground_state": {"method": "r²SCAN", "program": "dft", "energy_above_hull_meV_per_atom": 0, "magnetic_order": "ferromagnetic"}, "notes_on_the_results": {"notes": ["With 2% less and more volume (steps of 0.02 in ln V), and the shape and atoms relaxed, in the same magnetic order, the pressure changes by +1.53 and −1.43 GPa, which is a bulk modulus of 74.1 GPa.", "The integral of the spin density's size, which is 0.10 μB per atom, changes by −3.22% when squeezed and by +4.45% when stretched, so d ln m/d ln V is 1.92. The net moment changes by −0.044 and +0.059 μB per formula unit.", "The remaining notes are on the crystal's structure and ground state.", "DFT often gives a metal weak moments that the real one lacks, so this one's may not be real."]}, "run_times": {"this_property": ["r²SCAN relaxation in a fixed cell, 3 runs (20 atoms, 6×6×6 k-mesh, spin-polarised): from 1.9 min (2 steps) to 3.3 min (5 steps) on 16 vCPUs, summing to 7.6 min."]}}